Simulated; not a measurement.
{"material": "amorphous SiO₂/largely crystalline HfO₂ with an oxide layer of 50% Tc and 50% Yb", "family": "dipole layers between amorphous silica and largely crystalline hafnia", "design": {"dopant": "Tc", "codopant": "Yb", "share": 50}, "added_cations_1e14_per_cm2": {"Tc": 3.63, "Yb": 3.63}, "method": "Learned potentials made this structure. NEP89 quenched the two films, and PET-MAD relaxed them, and then, with every mass set to 25 u, melted the middle of the stack at 5000 K, held it at 3200 K for 4.5 ps, cooled it to 1400 K in 9 ps and then to 100 K, and relaxed it. r²SCAN in VASP at 420 eV (PAW, Γ point, dipole correction) then relaxed it for up to 12 steps, towards 0.12 eV/Å. Atoms tagged 0 stayed where the potentials put them, and those tagged 2 moved as one body. A threshold shift is the vacuum step of a blank, which is the same stack with a layer of HfO₂, less this stack's. The learned potential is poor for open 4f shells, so it melted Lu in place of Yb, and only the DFT relaxation tells the two apart. There Yb is trivalent, with its 4f electrons held in the core, so their levels are left out of the gap. In trials with Tc alone, no chain of bonds joined the silica to the hafnia in 8 of 11 cells. The shift of such a cell is that of two separate faces with the oxide between them, and not of a bonded gate stack. Our DFT code has no PAW file of Eu, Gd or Yb with 4f in the core, so VASP calculated these cells. The undoped ones are our DFT code's.", "check_against_measurements": {"summary": "This method missed its check against measured shifts twice. At first, against the stack with no layer, only three of La, Al, Y, Mg and Sc had the right sign, where four were asked. The blank was brought in after that, and Ti, Ta, Sr and three lanthanides were tried, the last with Y standing in for them in the melt. Differences between layers were then 0.32 V off (root mean square), where 0.25 was allowed and predicting no change gives 0.44. Against the blank, ten of the 11 shifts were too negative, and two of the three measured as positive weren't reproduced. The most negative shift was about twice the largest reported for it, and for the four new elements with negative measured shifts, differences were no better than predicting none. So the check supports a large change's direction, and not its size. Most measured doses are unknown, and two values are inferred from abstracts. The other elements, and the gap, thickness and energy, are unchecked.", "properties": {"threshold shift": {"bar": "missed, with differences between layers 0.32 V off, where 0.25 was allowed and predicting no change gives 0.44, and two of three measured positive shifts not reproduced", "least_change_taken_as_resolved": "0.75 V"}}}, "limits": "There is no silicon channel, gate metal or fixed charge, and the layer was put at the interface by hand. The potentials have no explicit long-range electrostatics. PET-MAD's energies favour large dipoles more than r²SCAN's do, so it probably exaggerates differences between layers. The slab's free faces can set its gap. The melt's height is fixed by an assumed volume for each oxide, which the added thickness mostly repeats.", "zero_of_the_shifts": "The blank only adds HfO₂ to HfO₂, which should shift nothing, yet its vacuum step lies 0.26 ± 0.05 V from that of the stack with no layer, for an unknown cause. So the zero of these shifts is unsure by about that much, and those from the blank were mostly more negative than the measured ones.", "failed": "Only 94 of the 128 cells gave a value, which is too few for a fair mean. Left out: 31 because the gap was under 0.2 eV; 2 because the run crashed or passed its time limit; 1 because an atom of the melt reached an outer face.", "run_times": ["melt and quench of 2 cells with the learned potential PET-MAD, 64 runs (172 atoms): 3,918 to 6,129 s each on 4 vCPUs (AMD EPYC).", "r²SCAN relaxation in VASP, 125 runs (172 atoms): 1,512 to 23,569 s each on 16 vCPUs (AMD EPYC, Intel Xeon).", "HSE06 single point in VASP, 4 runs (172 atoms): 1,584 to 2,868 s each on 16 vCPUs (AMD EPYC).", "r²SCAN relaxation in VASP, with no result as it passed its time limit, 2 runs: 24,004 s each on 16 vCPUs (AMD EPYC)."]}